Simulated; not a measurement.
{"formula": "SrZnF4", "space_group": "I4_1/a", "property": "point defect", "of": {"defect": "Al on Zn's site"}, "method": {"name": "r²SCAN supercell at one k-point, searched from several starting structures in PBEsol, corrected for its size, and set against HSE06's band edges", "program": "VASP 6.6.1, with our DFT code for the band edges and the permittivity, and pydefect 0.10.1 for the correction"}, "notes": ["Charges from +1 to −1 were calculated, in a supercell of 60 atoms whose images lie 10.4 Å apart. There, at one mean-value k-point, away from Γ, VASP relaxed nine defect structures with PBEsol, and then, with r²SCAN, the best at each charge that the defect held. A relaxation stops, often at its first step in the second functional, once it is predicted to gain under 4 meV more in the first or 8 meV in the second, and that gain is counted. One that runs out of steps may have up to 50 meV left. The size correction (after Kumagai and Oba) uses a static permittivity of 8.0 to 11.6 by axis.", "Only the nearest neighbours are listed, so longer bonds may be left out.", "The remaining notes are on the crystal's structure and ground state.", "The gap of a halide in r²SCAN is typically 25 to 35% too narrow, by our tests."], "caution": "Some of these results are doubtful; see the notes after them.", "structure": {"origin_choice": 2, "cell": {"a": 5.445, "c": 11.635}, "sites": [["Sr", "4a", 0, 0.25, 0.125], ["Zn", "4b", 0, 0.25, 0.625], ["F", "16f", 0.1638, -0.0036, 0.7103]], "relaxed_in": "r²SCAN", "starting_structure": "a measured one from the Crystallography Open Database"}, "values": {"stable_charges": null, "transition_levels": null, "formation_energy_with_fermi_level_at_valence_band_top_eV": null, "formation_energy_with_fermi_level_in_mid_gap_eV": null}, "ground_state": {"method": "r²SCAN", "program": "our DFT code", "energy_above_hull_meV_per_atom": 17, "magnetic_order": "none"}, "notes_on_the_results": {"notes": ["The band edges are HSE06's, by our DFT code, 7.6 eV apart. Aligned by the mean electrostatic potential, HSE06's valence-band top lies 1.23 eV below r²SCAN's, and its conduction-band bottom 0.48 eV above r²SCAN's, whose gap is 5.89 eV with the supercell's settings. Unless it is said below, a deep level stays put while those edges move, so its depth changes by that edge's shift.", "The defect's levels aren't settled, since at a charge of −1 the whole cell rearranged. Started from the same rearrangement, the perfect supercell gains nothing that matters in PBEsol, so the rearrangement is the defect's own, and reaches too far for this cell.", "The study goes on without counting those runs of the defect, so none of the numbers below is settled. That leaves no calculated state at a charge of −1, though one there may be stable. It may lie far lower, so any formation energy below may be far too high, and any charge beyond those that were calculated is a guess. As the Fermi level rises through the gap, the defect's charge goes from +1 to 0. (+1/0) lies 6.02 eV above the valence-band top and 1.58 eV below the conduction-band bottom: its electron traps itself on a single Zn (one with 4 F neighbours). That comes from the closed shell's own orbital, counted from the band edge, which avoids the self-interaction that spreads such a carrier. This level moves with that edge, so HSE06's shift is no part of its depth.", "At a charge of +1, it has 4 F at 1.71 Å, where Zn had 4 F at 1.92 Å. At a charge of 0 the defect has the trapped electron. 60% of its orbital is on one Zn, with 24% in all on three F nearby. The Zn's 4 bonds to F, of 1.93 Å, lengthen by between 0.09 and 0.70 Å. The Zn moves 0.28 Å relative to those neighbours.", "Formation energy, not settled: −0.74 eV with the Fermi level in mid-gap (−4.54 eV at the valence-band top and 1.48 eV at the conduction-band bottom), under the conditions of growth that favour the defect most, with chemical potentials, counted from the elements at 0 K, of −4.01 eV for Al and 0.00 eV for Zn, in equilibrium with elemental Zn, solid SrF₂ from the Materials Project, solid ZnF₂ from the Materials Project and solid SrAlF₅ from the Materials Project. Where the energy is below zero, the defect would form until it had moved the Fermi level. These energies put the crystal 17 meV per atom above its competing phases of other formulas, which is within the functional's error, so it is taken as level with them, which narrows the chemical potentials' range or fixes them.", "At a charge of 0 the defect can capture a hole from the valence-band top, which frees 6.02 eV. Its luminescence isn't settled, since its levels aren't, so these numbers are only for information. The atoms then move, by 6.6 amu^½ Å in mass-weighted distance, and give 2.44 eV to phonons, so the emission peaks at 3.58 eV. Of that relaxation, 0.59 eV is the correction for the cell's size, mostly for the ions' polarisation beyond it. The motion and its forces are only those within the cell. By the forces that set off that motion, the phonons' mean energy is 36 meV, and so the Huang–Rhys factor is 67. That makes the band 0.70 eV wide at half its height in the cold, and 0.90 eV at 300 K. The two states' parabolas cross 1.3 eV up, which is the classical barrier to capture without light. Any error in HSE06's gap passes into these energies.", "At a charge of −1 at least one starting structure didn't settle, or rearranged the whole cell, and is left out.", "These further numbers aren't settled. A state at a charge of −1 isn't counted, since the whole cell rearranged. If it is counted, then by r²SCAN's own states, at +1 and −1, without the trapped one, (+1/−1) lies 1.27 eV below the conduction-band bottom.", "Another form of this crystal is 2 meV per atom lower, so this one may be unstable to a distortion that this supercell can't hold."], "on_the_method": {"known_error": "Twenty donors' levels were 0.15 eV from measured ones on average, but the seven deeper than 0.1 eV were 0.4 off and the worst 1.4; formation energies were 0.5 eV off for Schottky and Frenkel pairs, nearly all in halides, and a like calculation of neutral oxygen vacancies was 0.8 eV off."}}, "run_times": {"this_property": ["Our DFT code, r²SCAN single point (12 atoms, 75 k-points): 8 s on 4 vCPUs (AMD EPYC).", "Our DFT code, HSE06 single point with band energies (12 atoms, 32 k-points, bands at 1 k-point): 25 s on 16 vCPUs (AMD EPYC).", "Our DFT code, r²SCAN single point with band energies (12 atoms, 128 k-points, bands at 4 k-points): 9 s on 4 vCPUs (AMD EPYC).", "Our DFT code, r²SCAN DFPT Γ-point phonons, permittivity and Born charges with their ground state (12 atoms, 75 k-points, further k-points of its own for the field's response): 16 s on 16 vCPUs (AMD EPYC).", "pydefect, finite-size charge corrections, 12 runs: 2 to 3 s each on 4 vCPUs (AMD EPYC), summing to 32 s.", "Its runs, timed or not, include those on the perfect crystal, and any on an element, but not those behind its hull of competing phases."]}}